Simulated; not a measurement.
{"formula": "Sr3ZnRhO6", "space_group": "R-3c", "property": "plasma frequency and Fermi velocity", "method": {"name": "r²SCAN", "program": "The DFT code and BoltzTraP2 26.3.1", "known_error": "In our tests on 28 metals, its plasma frequencies missed the measured ones by 13% in the median and were mostly too high, most of all in the magnets Fe and FeSn, at 1.7 and 2.6 times the measured."}, "notes": ["BoltzTraP2 interpolated the bands from 1551 irreducible k-points. The sums over the Fermi surface are at 300 K, without spin–orbit coupling. The plasma frequency is Drude's, unscreened. All electrons are taken to have one mean free path λ, which isn't calculated. Correlations that make electrons heavier are left out.", "These are the figures of the magnetic order that is given, and can change much with that order.", "The remaining notes are on the crystal's structure and ground state.", "Without a U, r²SCAN can turn an insulating oxide or halide with moments into a metal.", "r²SCAN can give a metal moments that are too large, or that the real one lacks, and can choose the wrong order."], "caution": "The crystal's structure or ground state is in some doubt; see the notes after the results.", "values": {"plasma_frequency_eV": 0.99, "rms_fermi_velocity_1e5_m_per_s": 1.11, "resistivity_times_mean_free_path_1e-16_ohm_m2": 59.9, "lowest_plasma_frequency_eV": 0.53, "highest_plasma_frequency_eV": 1.55, "resistivity_times_mean_free_path_along_best_axis_1e-16_ohm_m2": 26.1, "resistivity_times_mean_free_path_along_worst_axis_1e-16_ohm_m2": 170, "spin_polarisation_of_current_percent": -100}, "structure": {"cell": {"a": 9.604, "c": 11.096}, "sites": [["Sr", "18e", 0.3652, 0, 0.25], ["Zn", "6a", 0, 0, 0.25], ["Rh", "6b", 0, 0, 0], ["O", "36f", 0.0202, 0.1724, 0.3873]], "relaxed_in": "r²SCAN", "starting_structure": "a measured one from the Crystallography Open Database"}, "ground_state": {"method": "r²SCAN", "program": "dft", "energy_above_hull_meV_per_atom": 0, "magnetic_order": "ferromagnetic"}, "notes_on_the_results": {"notes": ["The plasma frequency is 0.53 eV in the ab plane and 1.55 along c, with a root mean square of 0.99.", "The resistivity times λ is 170 × 10⁻¹⁶ Ω m² in the ab plane and 26.1 along c, with a harmonic mean of 59.9.", "The mean plasma frequency is 0.00 eV for the majority spin and 0.99 eV for the minority spin, which add in squares. In these sums the two spins have 0.00 and 0.41 states per eV and atom. With one relaxation time, the current's spin polarisation is 100%, in favour of the minority spin.", "The remaining notes are on the crystal's structure and ground state.", "The Rh ions lie on a symmetry axis and, by a rough count from the net moment, may have their d level partly filled. Uniform strains that split it led to no clearly lower state, but no run started from a Jahn–Teller distortion that alternates from ion to ion. So r²SCAN could have missed a gap that needs such a distortion, or an order of the orbitals or charges.", "The ground state's Fermi level lies about 0.3 eV below a gap of about 2.6 eV, with 2 holes between them for every 22 atoms.", "The ground state leaves out spin–orbit coupling, which is strong on Rh, and can change or remove the moments, and with them the order and any gap."]}, "run_times": {"this_property": ["r²SCAN single point with band energies, 12 runs (22 atoms, 500 k-points, spin-polarised): from 55 s (bands at 38 k-points) to 2.7 min (bands at 517 k-points) on 16 vCPUs (AMD EPYC), summing to 21 min.", "BoltzTraP2, band interpolation and Boltzmann transport, 5 runs (22 atoms, 9 bands): from 3 s (38 irreducible k-points) to 21 s (1,551 irreducible k-points) on 4 vCPUs (AMD EPYC), summing to 33 s.", "Together these used 5.6 vCPU-hours."]}}